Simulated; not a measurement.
{"formula": "InGeO3", "space_group": "P-31m", "property": "point defect", "of": {"defect": "F on O's site"}, "method": {"name": "HSE06 supercell at one k-point, with the atoms held where r²SCAN left them after a search in PBEsol, and corrected for its size", "program": "VASP 6.6.1, with our DFT code for the band gap and the permittivities, and pydefect 0.10.1 for the correction"}, "notes": ["Charges from +1 to −1 were calculated, in a supercell of 80 atoms whose images lie 10.6 Å apart. There, at one mean-value k-point, away from Γ, VASP relaxed eleven defect structures with PBEsol, and then, with r²SCAN, the best at each charge that the defect held. A relaxation stops, often at its first step in the second functional, once it is predicted to gain under 4 meV more in the first or 8 meV in the second, and that gain is counted. One that runs out of steps may have up to 50 meV left. The size correction (after Kumagai and Oba) uses a static permittivity of 7.9 to 10.6 by axis.", "Only the nearest neighbours are listed, so longer bonds may be left out.", "The remaining notes are on the crystal's structure and ground state.", "The gap of an oxide of Zn, Cd, In or tetravalent Sn in r²SCAN is often half the real one."], "caution": "Some of these results are doubtful; see the notes after them.", "structure": {"cell": {"a": 5.316, "c": 5.959}, "sites": [["In", "2c", "1/3", "2/3", 0], ["Ge", "2e", 0, 0, 0.2967], ["O", "6k", 0.317, 0, 0.1973]], "relaxed_in": "r²SCAN", "starting_structure": "a calculated one from the Alexandria database"}, "values": {"host_band_gap_eV": 2.74, "stable_charges": [1, 0], "further_charges_may_be_stable": true, "transition_levels": [{"charges": "+1/0", "above_valence_band_eV": 2.69, "below_conduction_band_eV": 0.05, "kind": "shallow donor"}]}, "ground_state": {"method": "r²SCAN", "program": "our DFT code", "energy_above_hull_meV_per_atom": 82, "magnetic_order": "none"}, "notes_on_the_results": {"notes": ["VASP then ran HSE06 on two of the defect's structures and on the perfect cell, with the atoms held. Those are the states that were stable in r²SCAN or might become so, and the hybrid hasn't tested any other charge. The valence-band top is the perfect cell's highest level, moved by r²SCAN's step from its k-point to the true top, and the gap of 2.7 eV is HSE06's by our DFT code.", "As the Fermi level rises through the gap, the defect's charge goes from +1 to 0. (+1/0) is shallow: no deeper state of its electron was found, and a hydrogen-like model with a calculated band mass of 0.26 free-electron masses binds it by roughly 0.047 eV. No negative state was found to be stable in the gap (but no starting structure put a second electron into the first one's distortion).", "Counting from the valence-band top, the study from r²SCAN's energies, in the same gap, has (+1/0) at 2.53 eV. That study's energy at a charge of 0 isn't plain r²SCAN's, whose self-interaction tends to spread a carrier. The trapped electron's energy is taken from its orbital, as calculated in the same structure without that carrier. Not all of that study's levels are settled.", "At a charge of +1, it has 1 Ge at 1.93 Å, where O had 1 Ge at 1.79 Å and 2 In at 2.16 Å (of which 2 In are now 2.37 Å away).", "At a charge of −1 the extra electrons spread widely from each of the search's usual starting structures that settled in PBEsol, whose conduction band lies too low. So four distorted starting structures were relaxed again at a k-point where that band lies 0.94 eV higher. The lowest structure that kept those electrons localised was relaxed in r²SCAN at the usual k-point, and kept them there too.", "A shallow level's depth isn't the hybrid's own, since the model takes its mass and permittivity from the study in r²SCAN. HSE06 often makes so wide a gap too narrow, by a few tenths of an eV or, in the widest, by over 2 eV, so levels may lie further from one edge or both than is given, and one just inside the true gap may be missed."], "on_the_method": {"known_error": "Twenty donors' levels were 0.13 eV from measured ones on average, but the eight deeper than 0.1 eV were 0.3 off and the worst 1.2."}}, "run_times": {"this_property": ["Our DFT code, r²SCAN single point (10 atoms, 81 k-points): 6 s on 4 vCPUs (AMD EPYC).", "Our DFT code, HSE06 single point with band energies (10 atoms, 81 k-points, bands at 2 k-points): 32 s on 16 vCPUs (AMD EPYC).", "Our DFT code, r²SCAN single point with band energies (10 atoms, 180 k-points, bands at 4 k-points): 7 s on 4 vCPUs (AMD EPYC).", "Our DFT code, r²SCAN DFPT Γ-point phonons, permittivity and Born charges with their ground state (10 atoms, 5×5×5 k-mesh, further k-points of its own for the field's response): 1.7 min on 4 vCPUs (Intel Xeon 6975P-C).", "pydefect, finite-size charge corrections, 16 runs: 2 to 4 s each on 4 vCPUs (AMD EPYC), summing to 41 s.", "Its runs, timed or not, include those on the perfect crystal, and the semilocal search for the defect's structures."]}}